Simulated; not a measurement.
{"formula": "Nb4AlC3", "space_group": "P6_3/mmc", "property": "surface energy and work function", "of": {"face": "(1 0 -1 0)", "termination": "Nb2AlC2, with Nb4C2 at 0.91 Å beneath it as cut"}, "method": {"name": "r²SCAN on a slab", "program": "dft", "known_error": "In our r²SCAN tests, work functions were 0.2 eV too low on average and up to 0.7 (37 faces of 16 crystals), and five elements' mean surface energies within 21% of measurement; compounds' are untested."}, "notes": ["The surface stress is rough: in our test on one face of a metal, it went from 0.8 to 1.9 N/m with the mesh and the thickness.", "The cut breaks 31.5 Nb–Nb (3.07 to 3.23 Å), 21.0 Nb–C (2.17 to 2.25 Å), 5.2 Al–Al (3.14 Å) and 5.2 Nb–Al (2.90 Å) bonds per nm², for the two new faces together.", "The slab is bare and stoichiometric. A learned potential (PET-OMat) chose its cut and starting positions, from which r²SCAN relaxed it. A reconstruction may have been missed, and no other thickness was tried."], "structure": {"cell": {"a": 3.142, "c": 24.278}, "sites": [["Nb", "4e", 0, 0, 0.157], ["Nb", "4f", "1/3", "2/3", 0.0552], ["Al", "2c", "1/3", "2/3", 0.25], ["C", "2a", 0, 0, 0], ["C", "4f", "1/3", "2/3", 0.6083]], "relaxed_in": "r²SCAN", "starting_structure": "a calculated one from the Materials Project", "slab": {"atoms": 64, "thickness_A": 10.9, "surface_cell": {"a": 3.14, "b": 24.28, "gamma": 90.0}}}, "values": {"surface_energy_J_per_m2": 2.84, "work_function_eV": 4.29, "tensile_surface_stress_averaged_over_directions_N_per_m": 1.1, "outer_atoms_move_out_from_slab_middle_A": {"Nb": -0.18, "Al": -0.24, "C": -0.17}}, "ground_state": {"method": "r²SCAN", "program": "dft", "energy_above_hull_meV_per_atom": 10, "magnetic_order": "none"}, "run_times": {"this_property": ["The learned potential PET-OMat, first guess at the structure, which DFT may not use (16 atoms): 8 s on 4 vCPUs (AMD EPYC).", "The learned potential PET-OMat, screening and relaxations of candidate slabs, 4 runs: from 32 s (at most 112 atoms, 1 face) to 1.9 min (at most 112 atoms, 11 faces) on 16 vCPUs, summing to 5.0 min.", "r²SCAN relaxation in a fixed cell, 3 runs (cell with vacuum): from 26 s (16 atoms, 144 k-points, 5 steps) to 23 min (64 atoms, 24 k-points, 6 steps) on 16 vCPUs (AMD EPYC), summing to 31 min.", "r²SCAN single point, 6 runs: from 7 s (16 atoms, 972 k-points) to 8.6 min (64 atoms, 54 k-points, cell with vacuum) on 16 vCPUs, summing to 12 min.", "Together these used 13 vCPU-hours.", "These runs were for 3 cuts of its faces together."]}}